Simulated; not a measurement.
{"formula": "Cu2ZnGeSe2S2", "space_group": "Fmm2", "property": "phonon spectrum", "method": {"name": "harmonic phonons by finite displacements in r²SCAN", "program": "The DFT code for the forces and phonopy 4.13 for the dynamical matrices, with our own scripts for the force constants, their interpolation and the sums", "known_error": "In our tests of r²SCAN on insulators without moments, the highest optical frequency at Γ, without any longitudinal shift, was typically 1.3% from the measured one (91 crystals) and the entropy at 298 K 1.2% (62), with nine in ten within about 6 and 4%, but one soft polar mode was 30% too low. Those tests had phonopy's usual interpolation, and not this one, which hasn't been tested against measurement. It's least sure for the softest sound waves, which it can make too stiff or too soft, and so for the displacements, above all in layers, chains or molecules."}, "notes": ["The force constants are from frozen waves at 5 distinct wavevectors, on a superlattice that is at least 10 Å across.", "The LO–TO splitting is from Born charges and ε∞ found by perturbation theory with r²SCAN.", "The optical frequencies at Γ are without the shift of the longitudinal modes.", "The sums over the modes are given whether or not the crystal survives to each temperature, and leave out anharmonicity and thermal expansion.", "An instability between the calculated wavevectors could be missed, as could a weak one to a uniform strain.", "The Debye temperature is that of a Debye spectrum with the same mean frequency, and can lie far from the usual one, which rests on the sound waves.", "Wavevectors q are in the reciprocal axes of the conventional cell.", "The remaining notes are on the crystal's structure and ground state.", "r²SCAN puts Cu's and Ag's filled d levels too high, so such a compound's gap is typically 0.6 to 1.1 eV too narrow, and can close."], "values": {"has_imaginary_modes": false, "highest_frequency_cm-1": 354, "optical_frequencies_at_gamma_cm-1": [70, 72, 80, 98, 100, 112, 158, 159, 171, 183, 196, 202, 209, 241, 262, 272, 274, 294, 313, 332, 337], "highest_longitudinal_frequency_at_gamma_cm-1": 351, "frequencies_at_zone_boundary_cm-1": {"q = (1, 0, 0)": [49, 64, 66, 66, 68, 68, 88, 92, 146, 154, 156, 157, 179, 201, 204, 208, 237, 270, 270, 278, 300, 320, 331, 348], "q = (0, 1, 0)": [51, 58, 60, 64, 68, 77, 93, 98, 146, 147, 152, 171, 180, 201, 206, 213, 236, 264, 268, 273, 297, 316, 330, 344], "q = (0, 0, 1)": [55, 59, 66, 73, 73, 81, 87, 99, 119, 128, 163, 173, 189, 202, 202, 212, 230, 259, 270, 288, 297, 313, 336, 349], "q = (1/2, 1/2, 1/2)": [62, 65, 70, 72, 87, 96, 101, 104, 133, 135, 153, 159, 191, 192, 199, 215, 227, 262, 270, 296, 297, 309, 326, 349]}, "dispersion_cm-1": {"(ζ, 0, 0)": {"ζ = 0": [0, 0, 0, 70, 73, 80, 99, 100, 113, 158, 159, 174, 186, 196, 202, 209, 241, 262, 274, 289, 294, 313, 337, 351], "ζ = 1/4*": [23, 33, 50, 72, 78, 80, 96, 96, 114, 158, 158, 168, 188, 193, 203, 211, 239, 263, 276, 278, 302, 314, 332, 353], "ζ = 1/2*": [43, 61, 70, 73, 76, 86, 87, 107, 112, 155, 157, 159, 187, 194, 202, 213, 237, 266, 269, 278, 305, 317, 327, 354], "ζ = 3/4*": [56, 60, 66, 70, 77, 79, 85, 92, 136, 154, 157, 157, 181, 200, 202, 212, 236, 268, 269, 278, 302, 319, 329, 350], "ζ = 1": [49, 64, 66, 66, 68, 68, 88, 92, 146, 154, 156, 157, 179, 201, 204, 208, 237, 270, 270, 278, 300, 320, 331, 348]}, "(0, ζ, 0)": {"ζ = 0": [0, 0, 0, 70, 74, 80, 99, 100, 112, 159, 159, 171, 183, 196, 209, 212, 241, 272, 272, 280, 294, 313, 332, 337], "ζ = 1/4*": [23, 32, 53, 71, 77, 79, 96, 103, 108, 156, 159, 171, 183, 197, 202, 217, 237, 272, 272, 286, 295, 308, 332, 337], "ζ = 1/2*": [40, 59, 72, 72, 77, 93, 96, 100, 104, 150, 160, 171, 182, 198, 201, 218, 231, 270, 271, 294, 295, 300, 332, 338], "ζ = 3/4*": [49, 63, 69, 71, 76, 78, 84, 102, 129, 148, 158, 171, 181, 199, 204, 215, 233, 267, 268, 280, 297, 311, 331, 342], "ζ = 1": [51, 58, 60, 64, 68, 77, 93, 98, 146, 147, 152, 171, 180, 201, 206, 213, 236, 264, 268, 273, 297, 316, 330, 344]}, "(0, 0, ζ)": {"ζ = 0": [0, 0, 0, 70, 73, 80, 99, 100, 112, 158, 161, 171, 183, 196, 202, 209, 242, 262, 272, 274, 299, 313, 332, 347], "ζ = 1/4*": [21, 21, 35, 71, 72, 78, 97, 98, 110, 159, 159, 172, 184, 197, 202, 210, 240, 261, 272, 277, 299, 313, 333, 347], "ζ = 1/2*": [39, 40, 67, 71, 72, 73, 92, 95, 106, 153, 161, 172, 186, 199, 202, 211, 236, 260, 271, 282, 298, 313, 334, 348], "ζ = 3/4*": [50, 54, 69, 71, 73, 85, 87, 101, 101, 142, 162, 173, 188, 201, 202, 212, 232, 259, 270, 286, 298, 313, 335, 349], "ζ = 1": [55, 59, 66, 73, 73, 81, 87, 99, 119, 128, 163, 173, 189, 202, 202, 212, 230, 259, 270, 288, 297, 313, 336, 349]}}, "density_of_states": {"bin_width_cm-1": 20, "percent_of_modes": [0, 1, 5, 14, 11, 4, 2, 9, 4, 8, 8, 4, 0, 9, 5, 7, 4, 4]}, "mean_frequency_cm-1": 181, "mean_frequency_by_element_cm-1": {"Cu": 122, "Zn": 139, "Ge": 196, "Se": 163, "S": 270}, "debye_temperature_of_the_mean_frequency_K": 347, "widest_gap_cm-1": 17, "branch_groups": [{"branches": 16, "range_cm-1": [0, 218], "kinetic_energy_percent": {"Cu": 35, "Se": 31, "Zn": 17}}, {"branches": 1, "range_cm-1": [227, 242], "kinetic_energy_percent": {"Se": 50, "Ge": 27, "S": 19}}, {"branches": 5, "range_cm-1": [259, 320], "kinetic_energy_percent": {"S": 68, "Ge": 12}}, {"branches": 2, "range_cm-1": [326, 354], "kinetic_energy_percent": {"S": 72, "Ge": 26}}], "zero_point_energy_meV_per_atom": 33.6, "vibrational_free_energy_meV_per_atom": {"50 K": 33, "100 K": 29, "200 K": 10, "298 K": -20, "600 K": -153, "1000 K": -388}, "vibrational_entropy_J_per_K_mol_atoms": {"50 K": 4.0, "100 K": 11.7, "200 K": 24.4, "298 K": 33.3, "600 K": 50.0, "1000 K": 62.6}, "isochoric_heat_capacity_J_per_K_mol_atoms": {"50 K": 7.4, "100 K": 14.9, "200 K": 21.2, "298 K": 23.1, "600 K": 24.5, "1000 K": 24.8}, "isochoric_specific_heat_at_298_K_J_per_g_K": 0.379, "mean_on_site_force_constant_N_per_m": {"Cu": 69, "Zn": 92, "Ge": 204, "Se": 146, "S": 150}, "rms_displacement_along_one_axis_at_298_K_Å": {"Cu": 0.123, "Zn": 0.11, "Ge": 0.087, "Se": 0.094, "S": 0.093}, "rms_displacement_along_one_axis_at_0_K_Å": {"Cu": 0.052, "Zn": 0.049, "Ge": 0.041, "Se": 0.042, "S": 0.05}, "rms_displacement_by_axis_at_298_K_Å": {"Cu": {"a": 0.129, "b": 0.117, "c": 0.122}, "Zn": {"a": 0.109, "b": 0.108, "c": 0.112}, "Ge": {"a": 0.089, "b": 0.087, "c": 0.085}, "Se": {"a": 0.1, "b": 0.09, "c": 0.09}, "S": {"a": 0.09, "b": 0.096, "c": 0.092}}}, "structure": {"cell": {"a": 7.619, "b": 7.723, "c": 10.919}, "sites": [["Cu", "8b", 0.25, 0.25, 0], ["Zn", "4a", 0, 0, 0.2289], ["Ge", "4a", 0, 0, 0.7338], ["Se", "8c", 0, 0.2466, 0.8647], ["S", "8d", 0.2404, 0, 0.6087]], "relaxed_in": "r²SCAN", "starting_structure": "a calculated one from the Materials Project"}, "ground_state": {"method": "r²SCAN", "program": "dft", "energy_above_hull_meV_per_atom": 16, "magnetic_order": "none"}, "notes_on_the_results": {"notes": ["For the interpolation, each force constant, apart from the dipoles' part, which is summed by Ewald's method, is shared among its pair's periodic images, with weights that fall as the seventh power of their distance, and the shares are then adjusted to meet Born and Huang's conditions of rotational invariance and zero stress. That leaves the modes at the superlattice's own wavevectors as they were calculated.", "The zone's boundary is listed only where a wave doubles the cell. The softest mode there has 56% of its kinetic energy on Cu and 44% on Se, and moves the atoms mostly along a. Cu moves furthest.", "The dispersion's lines are in the reciprocal axes of the conventional cell, and run from Γ up to the wave that doubles the primitive cell. A point with * is interpolated, which is least sure for the lowest branches, and can make a real mode imaginary, or an imaginary one real. At ζ = 0 the longitudinal modes have their shift for that direction.", "The remaining notes are on the crystal's structure and ground state.", "Another structure of this formula, one from the Materials Project in space group Pmn2_1, lies 9 meV per atom below the crystal."]}, "run_times": {"this_property": ["r²SCAN single point (8 atoms, 360 k-points): 44 s on 4 vCPUs (AMD EPYC).", "r²SCAN single point, 62 runs: from 17 s (8 atoms, 360 k-points) to 1.8 min (16 atoms, 180 k-points) on 16 vCPUs, summing to 45 min.", "r²SCAN DFPT permittivity and Born charges with their ground state (8 atoms, 245 k-points, further k-points of its own for the field's response): 72 s on 16 vCPUs (AMD EPYC).", "phonopy, phonon spectrum and thermal properties from given force constants (8 atoms): 2 s on 4 vCPUs (AMD EPYC).", "phonopy, phonon spectrum and thermal properties from given force constants (8 atoms): 12 s on 1 vCPU (Intel Xeon).", "phonopy, phonon density of states from given force constants (8 atoms): 5 s on 1 vCPU (Intel Xeon).", "phonopy, phonon dispersion from given force constants (8 atoms): 1 s on 1 vCPU (Intel Xeon).", "Together these used 12 vCPU-hours."]}}